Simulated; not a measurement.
{"formula": "HfZrO4", "space_group": "Cmmm", "property": "point defect", "of": {"defect": "In on Zr's site"}, "method": {"name": "HSE06 supercell at one k-point, with the atoms relaxed from where r²SCAN left them after a search in PBEsol, and corrected for its size, with r²SCAN's changes of energy in a larger supercell of 144 atoms", "program": "VASP 6.6.1, with our DFT code for the band gap and the permittivities, and pydefect 0.10.1 for the correction", "known_error": "Only two deep acceptors' levels were checked, which were 0.06 and 0.13 eV deeper than measured; it binds localised holes less deeply than our study in r²SCAN, by up to 2 eV in the widest gaps; those tests had no larger supercell and no relaxation in the hybrid. This method failed a later check on impurities of many sorts, though it would have passed without the cases in Ge. It missed 11 of 52 measured levels, and we allowed at most a fifth. With each missed one put at a band edge, it was off by 17% of the gap on average, and a guess of mid-gap by 24%. That leaves out 54 more, which it hadn't settled or hadn't been run for. Of the 33 in hosts other than Ge it missed 2, and was off by 9%, against that guess's 24%."}, "notes": ["Charges from +1 to −1 were calculated, in a supercell of 72 atoms whose images lie 9.7 Å apart. There, at one mean-value k-point, away from Γ, VASP relaxed 14 defect structures with PBEsol, and then, with r²SCAN, the best at each charge that the defect held. A relaxation stops, often at its first step in the second functional, once it is predicted to gain under 4 meV more in the first or 8 meV in the second, and that gain is counted. One that runs out of steps may have up to 50 meV left. The size correction (after Kumagai and Oba) uses a static permittivity of 27 to 32 by axis.", "No charge more negative than −1 was calculated, so any level at which this In takes electrons into its own s shell is missing. This In has no valence electron left to give once the defect's charge is −1, so at +1 the further holes are on the host's atoms. Only the nearest neighbours are listed, so longer bonds may be left out.", "The remaining notes are on the crystal's structure and ground state.", "The gap in r²SCAN is typically 20 to 30% too narrow, by our tests."], "caution": "Some of these results are doubtful; see the notes after them.", "structure": {"cell": {"a": 6.856, "b": 6.871, "c": 3.238}, "sites": [["Hf", "2a", 0, 0, 0], ["Zr", "2c", 0.5, 0, 0.5], ["O", "4g", 0.3043, 0, 0], ["O", "4j", 0, 0.1935, 0.5]], "relaxed_in": "r²SCAN", "starting_structure": "a calculated one from the Materials Project"}, "values": {"host_band_gap_eV": 5.31, "stable_charges": [1, 0, -1], "further_charges_may_be_stable": true, "transition_levels": [{"charges": "+1/0", "above_valence_band_eV": 0.2, "below_conduction_band_eV": 5.11}, {"charges": "0/-1", "above_valence_band_eV": 0.37, "below_conduction_band_eV": 4.94}], "capture_of_a_carrier": {"charge_before": 0, "captures": "electron", "zero_phonon_line_eV": 4.94, "relaxation_energy_eV": 1.5, "mean_phonon_energy_meV": 48, "huang_rhys_factor": 31.3, "classical_barrier_to_nonradiative_capture_eV": 1.98, "emission_peak_if_radiative_eV": 3.44, "emission_width_at_300_K_eV": 0.74}}, "ground_state": {"method": "r²SCAN", "program": "our DFT code", "energy_above_hull_meV_per_atom": 52, "magnetic_order": "none"}, "notes_on_the_results": {"notes": ["VASP then relaxed the perfect cell and three of the defect's structures in HSE06, on the same lattice. The perfect cell's atoms moved by up to 0.01 Å, which gained 0.01 eV, and the defect's structures were given the same moves beforehand. The valence-band top is the perfect cell's highest level, moved by r²SCAN's step from its k-point to the true top. The gap of 5.31 eV is HSE06's by our DFT code on r²SCAN's structure, plus the 0.01 eV by which relaxing widened it at the cell's k-point. These values leave out spin–orbit coupling, which hardly changes the ground state's gap.", "With r²SCAN, VASP also relaxed the states that are stable or nearly so in a larger supercell, of 144 atoms whose images lie 13.7 Å apart, and corrected them likewise. That changed their energies by 0.00 eV at 0 and +0.02 eV at −1. HSE06 wasn't run in that cell, and its energies at those charges are given the same changes.", "As the Fermi level rises through the gap, the defect's charge goes from +1 to 0, then −1. (+1/0) lies 0.20 eV above the valence-band top and 5.11 eV below the conduction-band bottom. (0/−1) lies 0.37 eV above the valence-band top and 4.94 eV below the conduction-band bottom.", "Counting from the valence-band top, the study from r²SCAN's energies, in HSE06's gap of 5.30 eV on r²SCAN's structure, has (0/−1) at 0.63 eV. That study's energy at a charge of 0 isn't plain r²SCAN's, whose self-interaction tends to spread a carrier. The trapped hole's energy is taken from its orbital, as calculated in the same structure without that carrier.", "At a charge of −1, it has 6 O at 2.17 Å, where Zr had 6 O at 2.10 Å. At a charge of 0, with one unpaired electron and 78% of the atoms' spin on one O, it has 6 O at 2.12 to 2.27 Å, where Zr had 6 O at 2.10 Å. At a charge of +1, it has 6 O at 2.04 to 2.33 Å, where Zr had 6 O at 2.10 Å, and lies 0.3 Å off the site, and one O atom has moved 1.1 Å off its site, and two O have formed a bond of 1.50 Å.", "The defect's own relaxation in HSE06 gained 0.03 eV at +1, 0.01 eV at 0 and 0.01 eV at −1. With self-interaction taken out, the study in r²SCAN traps a hole 0.63 eV from the valence-band top, at a charge of 0. Methods can differ by half an eV or more on such a carrier, even on one structure.", "At a charge of 0 the defect can capture an electron from the conduction-band bottom, which frees 4.94 eV. The atoms then move, by 3.6 amu^½ Å in mass-weighted distance, and give 1.50 eV to phonons, so the emission peaks at 3.44 eV. Of that relaxation, 0.38 eV is the correction for the cell's size, mostly for the ions' polarisation beyond it. The motion and its forces are only those within the cell. By the forces that set off that motion, the phonons' mean energy is 48 meV, and so the Huang–Rhys factor is 31. That makes the band 0.63 eV wide at half its height in the cold, and 0.74 eV at 300 K. The two states' parabolas cross 2.0 eV up, which is the classical barrier to capture without light. Any error in HSE06's gap passes into these energies. Stiff modes rule the phonons' mean energy, so the Huang–Rhys factor is a lower bound. In our one test, HSE06 put the emission of C in GaN 0.6 eV too low.", "No starting structure put a second hole into the first one's distortion, so a state with two may lie lower than any here, which would deepen its level or add one.", "The charge 0 is stable by only 0.08 eV, which is within this method's error, so it may not be stable at all. In the study in r²SCAN, the last hole at a charge of +1 is bound hardly more deeply, if at all, than one that traps itself in the perfect crystal, which gains 0.34 eV with its self-interaction avoided. So it may belong or pass to the host, and that charge may not be stable. HSE06 often makes so wide a gap too narrow, by a few tenths of an eV or, in the widest, by over 2 eV, so levels may lie further from one edge or both than is given, and one just inside the true gap may be missed.", "The functionals r²SCAN, HSE06 and DD-RSH-CAM agree that this defect can turn negative (an acceptor level), but not on whether it can also turn positive (a donor level): in r²SCAN it is stable at a charge of 0 and −1; in HSE06 and DD-RSH-CAM at +1, 0 and −1. A level counts here however deep it is, and needn't dope the crystal. Further charges may be stable in each. Of the levels that can be compared, (0/−1) differs most: r²SCAN, HSE06 and DD-RSH-CAM put it 12%, 7% and 22% of the way up their gaps, and differ by 15% of the gap. These results aren't independent: each hybrid starts from r²SCAN's structures and spins and tries no other charge, and r²SCAN takes HSE06's band edges.", "Across a series of dopants on Zr's site in this crystal, r²SCAN, HSE06 and DD-RSH-CAM agree on the trend of the levels that all three give as values. Among 10 dopants, 11 pairs of those levels have the same charges and lie at least 5% of the gap apart in some functional, and all three put 11 of these pairs in the same order. That leaves out any level that one of them doesn't settle, on which they may agree less. On whether a dopant can turn positive, negative, both or neither anywhere in the gap, they agree for 6 of the 8 whose stable charges all three give.", "The remaining notes are on the crystal's structure and ground state.", "Another structure of this formula, one from the Materials Project in space group I4_1md, lies 15 meV per atom below the crystal."]}, "run_times": {"this_property": ["Our DFT code, r²SCAN single point (6 atoms, 128 k-points): 6 s on 4 vCPUs (AMD EPYC).", "Our DFT code, HSE06 single point (6 atoms, 64 k-points): 6 s on 16 vCPUs (AMD EPYC).", "Our DFT code, r²SCAN single point with band energies (6 atoms, 216 k-points, bands at 4 k-points): 4 s on 4 vCPUs (AMD EPYC).", "Our DFT code, r²SCAN DFPT Γ-point phonons, permittivity and Born charges with their ground state (6 atoms, 128 k-points, further k-points of its own for the field's response): 28 s on 4 vCPUs (AMD EPYC).", "pydefect, finite-size charge corrections, 25 runs: 2 to 3 s each on 4 vCPUs, summing to 62 s.", "Its runs, timed or not, include those on the perfect crystal, and the semilocal search for the defect's structures."]}}